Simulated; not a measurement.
{"formula": "NiGeS3", "space_group": "C2/m", "property": "spin–orbit splittings at the band edges", "method": {"name": "r²SCAN with spin–orbit coupling", "program": "dft", "known_error": "In our tests on 11 semiconductors with no atom heavier than tellurium, r²SCAN's split-off energies were typically 5% under the measured ones (in Carrier and Wei, arXiv:cond-mat/0403409), while its gaps are usually too narrow, and its spin splittings have had only one test against measurement (Sakano et al., arXiv:1205.3005)."}, "notes": ["The bands, and so the gap, were made self-consistent with spin–orbit coupling, with no atom moved.", "The crystal has an inversion, which with time reversal keeps every level twofold, so no band's spins are split.", "Coordinates of k are in the reciprocal axes of the conventional cell."], "caution": "The crystal's structure or ground state is in some doubt; see the notes after the results.", "structure": {"cell": {"a": 14.129, "b": 3.339, "c": 8.877, "beta": 105.19}, "sites": [["Ni", "4i", 0.1152, 0, 0.4666], ["Ge", "4i", 0.4143, 0, 0.2013], ["S", "4i", 0.1293, 0, 0.9648], ["S", "4i", 0.3234, 0, 0.3742], ["S", "4i", 0.4225, 0, 0.6997]], "relaxed_in": "r²SCAN+rVV10", "starting_structure": "a guess, made by putting other elements into another crystal's structure, and relaxing or resizing it with learned potentials"}, "values": {"r²SCAN_gap_without_the_coupling_eV": 1.0, "r²SCAN_gap_with_the_coupling_eV": 0.99, "valence_top_at": "near k = (0.27, 0, 0.44)", "conduction_bottom_at": "near k = (0.01, 0.22, −0.5)", "valence_spin_splitting_meV": 0, "valence_spin_splitting_coefficient_α_eV_Å": 0, "conduction_spin_splitting_meV": 0, "conduction_spin_splitting_coefficient_α_eV_Å": 0}, "ground_state": {"method": "r²SCAN+rVV10", "program": "dft", "energy_above_hull_meV_per_atom": 32, "magnetic_order": "none"}, "notes_on_the_results": {"notes": ["Without the coupling, neither edge is a threefold level that lies clear of the other bands, so no split-off energy is given.", "The remaining notes are on the crystal's structure and ground state.", "At its size, the gap in r²SCAN+rVV10 is typically 20 to 40% too narrow, by our tests, and can be under half the real one."]}, "run_times": {"this_property": ["r²SCAN single point, 2 runs (10 atoms): 9 s (60 k-points) and 20 s (240 k-points) on 4 vCPUs (AMD EPYC).", "r²SCAN single point with band energies (10 atoms, 60 k-points, bands at 104 k-points): 8 s on 16 vCPUs (AMD EPYC).", "r²SCAN single point with band energies, 2 runs (10 atoms, 60 k-points): 12 s (bands at 27 k-points) and 16 s (bands at 41 k-points) on 4 vCPUs (AMD EPYC).", "r²SCAN+SOC single point with band energies (10 atoms, 60 k-points, with a search for the band edges over many further k-points): 15 s on 16 vCPUs (AMD EPYC).", "Together these used 9.9 vCPU-minutes."]}}